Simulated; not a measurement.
{"series": "Guests put into the same voids of amorphous Cu₅₀Ta₅₀, in which only the guest changes", "guest": "V", "host": "amorphous Cu₅₀Ta₅₀", "what": "One extra V atom, put in turn into each cell's roomiest void and the roomiest that lies 4.5 Å or more from that, and the lowest way that was found out of the place in which it comes to rest. That can be the site of a host atom, which it has pushed away. These are single hops, often uphill or with neighbours moving too, and not a path across the film.", "method": "Plane-wave PAW DFT in our DFT code, in neutral cells at the host's own lattice, with a Gaussian smearing of 0.1 eV and no vibrational terms. r²SCAN relaxed the atoms to about 0.025 eV/Å, and ran climbing-image elastic bands to 0.06, at the one k-point (¼, ¼, ¼) and without the program's default test that a top has only one unstable direction. Its energies are single points with a search for lower electronic states, on a shifted 2×2×2 mesh, with a smooth cutoff centred on 510 eV, and are extrapolated to no smearing. PBEsol and RPBE have the same structures, scaled to the host's volume in that functional, with no relaxation or search of their own, so a very low barrier can come out negative. They start from r²SCAN's state, or for a foreign guest from V to Ni afresh, with a moment on it.", "search": "The learned potential PET-MAD-S 1.6 let the guest fall, up to six times, to any lower state that it found within 2 Å or behind a barrier under 0.3 eV. It then pulled it in up to 16 directions until it rested in a well 2 Å or more away, and relaxed up to six of those paths. r²SCAN ran up to four of the lowest. From r²SCAN's start, another learned potential then made bands to up to 32 points around the guest, and r²SCAN ran up to three of the lowest. Where r²SCAN met a lower start, both searches proposed again from there, for up to six rounds in all. r²SCAN's lowest band from the last start that moves the guest 1.8 Å or more is given, with any that ends in a well preferred. In 1 of the voids a like guest's result pointed to a much lower path or site, so its path, or its whole structure with this guest in its place, was tried too, with more rounds from any lower start. ", "definitions": "The solution energy is the cell's with the guest, less the host's and that of an atom of the guest's element. Where the host relaxed to a lower state once the guest was taken out, that state is the reference (host_settled_by_eV). The barrier is the path's top over its start, and the top over the element is the sum of those two. Any settling of the glass along the path counts in its top and end. An element's reference is its crystal, relaxed in each functional: body-centred cubic V. A rate is (kT/h) exp(−barrier/kT), with that prefactor assumed, for a guest that is already at the start. It ignores the hop back, and so is no rate of diffusion. Neighbours lie within 0.45 Å of the sum of the two covalent radii. Charges and volumes are Bader's, and are null where the program warned of unstable basins at or beside the guest, and for Be, whose charges proved erratic. Moments are Hirshfeld's, and in a host that is otherwise no magnet a small one on the cell alone may be an artefact. atoms_near lists those within 3.6 Å of the guest, by their x, y and z from it in Å. band is at the one k-point, and gives each image's distance of the guest from its start in Å, and its energy in eV. Of the other bands, an unfinished one was usually stopped as too high, so its top is no saddle, and one to no well ends under 0.05 eV below its top. band's_warnings are the program's own codes. estimated_change_at_a_relaxed_volume_eV comes from the pressures and the bulk modulus, and isn't included in any value.", "lab_check": "This missed its check. In 16 scored cases in glasses of metals alone, the main method's mean barrier was on average 48% from the measured activation energy of diffusion (Hahn et al., 1987; Dörner and Mehrer, 1991; Sharma et al., 1994; Faupel et al., 2003; Rigoni et al., 2024), and too low in all, where our mark was 20%. So these single hops' barriers and rates shouldn't be taken for those of long-range diffusion. Changes between guests in one glass were off by a mean of 0.18 eV, or 65% of their measured size, and 8 of the 8 over 0.3 eV had the right sign. Ag's mean barrier in CuZr was 32% over a doubtful measurement that we had set aside beforehand. No solution energy was checked.", "known_errors": "Sites differ, so in nitrides and carbides a case's mean solution energy has a standard error of about 0.24 eV (34% of its typical size), and its mean barrier one of 0.23 eV (18%). In other hosts those are 0.16 eV (26%) and 0.18 eV (16%). A missed path leaves a barrier too high, and a missed site leaves a solution energy too high and usually its barrier too low. A settling of the glass that no run exposed counts as binding, and leaves a solution energy too low. The later rounds of the search lowered the first round's top by over 0.1 eV in 161 of 791 voids. In 5% of hops the motion across the top is chiefly the host's, so the barrier of the guest's own step may differ. In 15 cases, a search twice as hard from another seed moved 90 solution energies by a mean of 0.24 eV (31% of their mean size): 22 down and 14 up by over 0.1 eV, and at worst by 2.0. It moved 88 barriers by a mean of 0.29 eV (22% of their mean size): 22 down and 24 up by over 0.1 eV, and at worst by 2.5. It moved those 15 cases' mean barriers by a mean of 0.16 eV (12% of their mean size). Going from the one k-point to the mesh moved 1309 barriers of voids and vacancies by a mean of 0.05 eV (5% of their mean size), and a 3×3×3 mesh then moved 16 voids' barriers by a mean of 0.02 eV (1% of their mean size). VASP's r²SCAN, on the same structures, differed from 23 barriers by a mean of 0.005 eV (0.5% of their mean size). The test of a top's order left 13 voids' barriers unchanged, 12 of them in metallic glasses. Three more, in trial cells of nitrides, gave no comparison, as the repeat found a lower start. No larger cell was tried.", "the_host": {"cells": "3 periodic cells with no surface, chosen from four or five for a low energy and no strong Bragg peak, though so small a cell can be partly ordered or demixed. Learned potentials quenched them from the melt (NEP89, under 1 GPa, at about 2 K/ps; PET-MAD-S 1.6 at about 50 K/ps). The learned PET-MAD-S 1.6 annealed each briefly and kept whichever of 550 or more local disturbances, swaps of unlike atoms among them, lowered it, and r²SCAN relaxed it to about zero stress. Such a glass can still settle further, and a deposited film can be more porous, less pure or crystalline.", "atoms_in_a_cell": {"Cu": 50, "Ta": 50}, "in_r²SCAN_without_spin": {"density_g_cm3": 13.54, "one_cell's_rough_bulk_modulus_GPa": 190, "states_at_the_Fermi_level_per_eV_and_atom": 0.66}}, "over_the_voids": {"solution_energy_eV": {"count": 6, "mean": {"PBEsol": 0.85, "RPBE": 0.83}, "r²SCAN's_range": [0.31], "r²SCAN's_standard_error": 0.16, "methods'_agreement_beyond_0.05_eV": {"on_each_member's_sign": {"agree": 6, "disagree": 0}, "on_each_pair's_order": {"agree": 14, "disagree": 1}}}, "barrier_eV": {"count": 6, "mean": {"r²SCAN": 1.0}, "r²SCAN's_range": [0.69], "r²SCAN's_standard_error": 0.14, "methods'_agreement_beyond_0.05_eV": {"on_each_member's_sign": {"agree": 6, "disagree": 0}, "on_each_pair's_order": {"agree": 14, "disagree": 0, "too_close_to_tell": 1}}}, "top_over_the_element_eV": {"count": 6, "mean": {"r²SCAN": 1.76, "PBEsol": 1.88, "RPBE": 1.79}, "r²SCAN's_range": [1.0], "r²SCAN's_standard_error": 0.2, "methods'_agreement_beyond_0.05_eV": {"on_each_member's_sign": {"agree": 6, "disagree": 0}, "on_each_pair's_order": {"agree": 15, "disagree": 0}}}}, "voids": [{"cell": 1, "barrier_eV": {"PBEsol": 0.85, "RPBE": 0.71}, "end_over_start_eV": {"PBEsol": 0.61, "RPBE": 0.5}, "log10_of_the_hop's_rate_per_s": {"100 °C": {"r²SCAN": 2.3, "PBEsol": 1.4, "RPBE": 3.2, "spread": 1.8}, "400 °C": {"r²SCAN": 7.3, "PBEsol": 6.8, "RPBE": 7.8, "spread": 1.0}}, "in_r²SCAN": {"start's_distance_from_the_void_Å": 1.2, "at_the_start": {"neighbours": {"Cu": {"count": 8, "shortest_Å": 2.33, "mean_Å": 2.67}, "Ta": {"count": 5, "shortest_Å": 2.57, "mean_Å": 2.89}}, "charge_e": 0.63, "volume_Å³": 11.2, "moment_μB": 1.4, "cell's_moment_μB": 1.4, "moment's_size_in_each_method_μB": {"r²SCAN": 1.4, "PBEsol": 0.0, "RPBE": 0.4}}, "host_atoms_displaced_over_1_Å_at_the_start": {"Cu": 1}, "rise_in_the_cell's_pressure_on_insertion_GPa": 1.96, "estimated_change_at_a_relaxed_volume_eV": {"solution_energy": -0.09, "barrier": -0.03}, "at_the_top": {"neighbours": {"Cu": {"count": 8, "shortest_Å": 2.42, "mean_Å": 2.71}, "Ta": {"count": 6, "shortest_Å": 2.64, "mean_Å": 3.08}}, "charge_e": 0.73, "volume_Å³": 11.6, "moment_μB": 1.6, "cell's_moment_μB": 1.6, "moment's_size_in_each_method_μB": {"r²SCAN": 1.6, "PBEsol": 0.0, "RPBE": 1.0}}, "moving_most_across_the_top": "the guest", "at_the_end": {"neighbours": {"Cu": {"count": 7, "shortest_Å": 2.38, "mean_Å": 2.58}, "Ta": {"count": 5, "shortest_Å": 2.58, "mean_Å": 2.86}}, "charge_e": 0.66, "volume_Å³": 11.2, "moment_μB": 1.1, "cell's_moment_μB": 0.8, "moment's_size_in_each_method_μB": {"r²SCAN": 1.1, "PBEsol": 0.0, "RPBE": 0.0}}, "jump_Å": 2.02, "neighbours_left_behind": 5, "other_atoms_that_moved_over_1_Å": ["Cu 1.1", "Cu 1.1"], "band": [[0.0, 0.0], [0.2, 0.19], [0.6, 0.66], [1.1, 0.79], [1.6, 0.82], [1.8, 0.79], [2.0, 0.7]], "other_bands'_tops_eV": ["0.88", "1.02", "1.43 (unfinished)", "1.45 (unfinished)", "1.51 (unfinished)"], "moved_with_spin": true, "rise_in_the_cell's_pressure_from_start_to_top_GPa": 0.27}}, {"cell": 1, "solution_energy_eV": {"r²SCAN": 0.59, "PBEsol": 0.55}, "barrier_eV": {"r²SCAN": 0.79, "PBEsol": 0.72, "RPBE": 0.62}, "top_over_the_element_eV": {"r²SCAN": 1.39, "PBEsol": 1.26, "RPBE": 1.19}, "end_over_start_eV": {"r²SCAN": 0.71, "PBEsol": 0.71, "RPBE": 0.59}, "log10_of_the_hop's_rate_per_s": {"100 °C": {"r²SCAN": 2.2, "PBEsol": 3.2, "RPBE": 4.5, "spread": 2.3}, "400 °C": {"r²SCAN": 7.2, "PBEsol": 7.8, "RPBE": 8.5, "spread": 1.3}}, "in_r²SCAN": {"start's_distance_from_the_void_Å": 0.5, "at_the_start": {"neighbours": {"Cu": {"count": 5, "shortest_Å": 2.4, "mean_Å": 2.68}, "Ta": {"count": 7, "shortest_Å": 2.34, "mean_Å": 2.81}}, "charge_e": 0.29, "volume_Å³": 11.7, "moment_μB": 0.0, "atoms_near": "Ta 1.85 -1.33 -0.58; Cu -1.56 1.25 -1.32; Cu 1.04 -0.89 2.02; Ta -0.90 1.56 1.69; Cu 0.53 2.41 -0.66; Ta -2.51 -0.70 0.41; Ta -0.60 -1.34 -2.32; Cu 0.75 0.94 -2.59; Ta -0.41 -2.84 0.26; Ta 2.03 1.52 1.73; Cu 2.64 1.22 -1.15; Ta -1.50 -1.21 2.96"}, "host_atoms_displaced_over_1_Å_at_the_start": {}, "rise_in_the_cell's_pressure_on_insertion_GPa": 1.66, "estimated_change_at_a_relaxed_volume_eV": {"solution_energy": -0.07, "barrier": -0.02}, "at_the_top": {"neighbours": {"Cu": {"count": 3, "shortest_Å": 2.42, "mean_Å": 2.81}, "Ta": {"count": 9, "shortest_Å": 2.31, "mean_Å": 2.86}}, "charge_e": 0.2, "volume_Å³": 12.4, "moment_μB": 0.0}, "moving_most_across_the_top": "the guest", "at_the_end": {"neighbours": {"Cu": {"count": 2, "shortest_Å": 2.46, "mean_Å": 2.51}, "Ta": {"count": 10, "shortest_Å": 2.44, "mean_Å": 2.94}}, "charge_e": 0.26, "volume_Å³": 12.4, "moment_μB": 0.7, "cell's_moment_μB": 0.8, "moment's_size_in_each_method_μB": {"r²SCAN": 0.7, "PBEsol": 0.0, "RPBE": 0.0}}, "jump_Å": 2.36, "neighbours_left_behind": 5, "other_atoms_that_moved_over_1_Å": ["Ta 1.4"], "band": [[0.0, 0.0], [0.4, 0.1], [0.8, 0.36], [1.2, 0.74], [1.6, 0.87], [2.0, 0.8], [2.2, 0.7], [2.4, 0.66]], "other_bands'_tops_eV": ["1.18 (unfinished)", "1.36 (unfinished)", "1.93 (unfinished)", "1.35 (unfinished)", "1.37 (unfinished)"], "moved_with_spin": true, "rise_in_the_cell's_pressure_from_start_to_top_GPa": 0.2}}, {"cell": 2, "solution_energy_eV": {"PBEsol": 1.23, "RPBE": 1.22}, "barrier_eV": {"PBEsol": 0.92, "RPBE": 0.87}, "top_over_the_element_eV": {"PBEsol": 2.16, "RPBE": 2.09}, "end_over_start_eV": {"PBEsol": 0.0, "RPBE": -0.07}, "log10_of_the_hop's_rate_per_s": {"100 °C": {"r²SCAN": 0.0, "PBEsol": 0.4, "RPBE": 1.2, "spread": 1.2}, "400 °C": {"r²SCAN": 6.0, "PBEsol": 6.2, "RPBE": 6.7, "spread": 0.7}}, "in_r²SCAN": {"start's_distance_from_the_void_Å": 0.6, "at_the_start": {"neighbours": {"Cu": {"count": 11, "shortest_Å": 2.31, "mean_Å": 2.61}, "Ta": {"count": 2, "shortest_Å": 3.4, "mean_Å": 3.45}}, "charge_e": 0.99, "volume_Å³": 10.7, "moment_μB": 1.9, "cell's_moment_μB": 2.2, "moment's_size_in_each_method_μB": {"r²SCAN": 1.9, "PBEsol": 1.2, "RPBE": 1.7}, "atoms_near": "Cu 0.36 2.14 -0.81; Cu -0.63 -1.76 -1.49; Cu 0.22 -0.95 2.20; Cu -2.31 0.34 -0.99; Cu -2.06 -0.30 1.44; Cu 1.32 -2.17 0.17; Cu 2.57 0.03 -0.08; Cu 1.53 1.30 1.68; Cu -0.68 1.58 2.30; Cu -0.71 0.34 -2.78; Cu 1.74 0.76 -2.30; Ta -1.14 -3.02 1.09; Ta -2.27 2.62 0.44"}, "host_atoms_displaced_over_1_Å_at_the_start": {"Cu": 2}, "rise_in_the_cell's_pressure_on_insertion_GPa": 1.74, "estimated_change_at_a_relaxed_volume_eV": {"solution_energy": -0.08, "barrier": -0.03}, "at_the_top": {"neighbours": {"Cu": {"count": 8, "shortest_Å": 2.26, "mean_Å": 2.6}, "Ta": {"count": 4, "shortest_Å": 2.63, "mean_Å": 2.93}}, "charge_e": 0.73, "volume_Å³": 11.3, "moment_μB": 1.5, "cell's_moment_μB": 1.6, "moment's_size_in_each_method_μB": {"r²SCAN": 1.5, "PBEsol": 0.6, "RPBE": 1.1}, "atoms_near": "Cu 1.15 -0.66 -1.83; Cu -1.64 1.59 -0.57; Cu -1.32 0.79 1.91; Cu 1.09 0.13 2.21; Cu 2.06 -1.34 0.43; Ta -0.39 -2.04 1.61; Ta -2.63 -0.68 -0.05; Cu 0.00 1.40 -2.41; Cu 0.93 2.79 -0.35; Cu 2.87 0.95 0.15; Ta -0.60 -2.93 -0.96; Ta -1.59 -0.83 -2.68"}, "moving_most_across_the_top": "Cu, 2.3 Å from the guest", "at_the_end": {"neighbours": {"Cu": {"count": 7, "shortest_Å": 2.34, "mean_Å": 2.64}, "Ta": {"count": 4, "shortest_Å": 2.58, "mean_Å": 2.7}}, "charge_e": 0.56, "volume_Å³": 11.9, "moment_μB": 1.5, "cell's_moment_μB": 1.8, "moment's_size_in_each_method_μB": {"r²SCAN": 1.5, "PBEsol": 0.0, "RPBE": 1.0}}, "jump_Å": 1.98, "neighbours_left_behind": 6, "other_atoms_that_moved_over_1_Å": ["Cu 2.1"], "band": [[0.0, 0.0], [0.2, 0.17], [0.6, 0.66], [1.0, 0.96], [1.4, 0.99], [1.5, 0.89], [1.7, 0.54], [1.9, 0.19], [2.0, 0.06]], "other_bands'_tops_eV": ["0.99", "1.01", "1.01", "1.10", "1.65 (unfinished)", "1.89 (unfinished)"], "moved_with_spin": true, "rise_in_the_cell's_pressure_from_start_to_top_GPa": 0.27}}, {"cell": 2, "took_the_site_of_a_host_atom": "Cu", "barrier_eV": {"PBEsol": 1.27, "RPBE": 1.14}, "end_over_start_eV": {"PBEsol": -0.08, "RPBE": -0.12}, "log10_of_the_hop's_rate_per_s": {"100 °C": {"r²SCAN": -2.0, "PBEsol": -4.2, "RPBE": -2.5, "spread": 2.2}, "400 °C": {"r²SCAN": 4.9, "PBEsol": 3.7, "RPBE": 4.6, "spread": 1.2}}, "in_r²SCAN": {"start's_distance_from_the_void_Å": 2.2, "at_the_start": {"neighbours": {"Cu": {"count": 4, "shortest_Å": 2.31, "mean_Å": 2.61}, "Ta": {"count": 7, "shortest_Å": 2.48, "mean_Å": 2.85}}, "charge_e": 0.33, "volume_Å³": 12.2, "moment_μB": 0.6, "cell's_moment_μB": 0.7, "moment's_size_in_each_method_μB": {"r²SCAN": 0.6, "PBEsol": 0.0, "RPBE": 0.0}}, "host_atoms_displaced_over_1_Å_at_the_start": {"Cu": 1}, "rise_in_the_cell's_pressure_on_insertion_GPa": 1.66, "estimated_change_at_a_relaxed_volume_eV": {"solution_energy": -0.07, "barrier": -0.03}, "at_the_top": {"neighbours": {"Cu": {"count": 4, "shortest_Å": 2.31, "mean_Å": 2.62}, "Ta": {"count": 8, "shortest_Å": 2.58, "mean_Å": 2.96}}, "charge_e": 0.45, "volume_Å³": 12.4, "moment_μB": 1.3, "cell's_moment_μB": 1.5, "moment's_size_in_each_method_μB": {"r²SCAN": 1.3, "PBEsol": 0.0, "RPBE": 0.7}}, "moving_most_across_the_top": "Cu, 2.3 Å from the guest", "at_the_end": {"neighbours": {"Cu": {"count": 6, "shortest_Å": 2.5, "mean_Å": 2.62}, "Ta": {"count": 8, "shortest_Å": 2.54, "mean_Å": 3.06}}, "charge_e": 0.68, "volume_Å³": 11.6, "moment_μB": 1.4, "cell's_moment_μB": 1.7, "moment's_size_in_each_method_μB": {"r²SCAN": 1.4, "PBEsol": 0.0, "RPBE": 0.9}}, "jump_Å": 2.41, "neighbours_left_behind": 4, "other_atoms_that_moved_over_1_Å": ["Cu 2.3", "Cu 2.1", "Cu 2.0", "Cu 1.2"], "band": [[0.0, 0.0], [0.2, 0.21], [0.4, 0.44], [0.5, 0.43], [0.5, 0.43], [1.3, 0.62], [1.4, 0.84], [1.5, 1.17], [1.8, 0.84], [2.3, 0.04], [2.4, -0.21]], "other_bands'_tops_eV": ["1.38", "1.63", "1.29 (unfinished)", "1.38 (unfinished)", "1.96 (unfinished)"], "moved_with_spin": true, "rise_in_the_cell's_pressure_from_start_to_top_GPa": 0.32}}, {"cell": 3, "took_the_site_of_a_host_atom": "Ta", "solution_energy_eV": {"r²SCAN": 0.31, "PBEsol": 0.47, "RPBE": 0.41}, "barrier_eV": {"r²SCAN": 0.69, "PBEsol": 0.56, "RPBE": 0.56}, "top_over_the_element_eV": {"r²SCAN": 1.0, "RPBE": 0.97}, "end_over_start_eV": {"r²SCAN": 0.42, "PBEsol": 0.31, "RPBE": 0.26}, "log10_of_the_hop's_rate_per_s": {"100 °C": {"r²SCAN": 3.5, "PBEsol": 5.3, "RPBE": 5.3, "spread": 1.8}, "400 °C": {"r²SCAN": 8.0, "PBEsol": 9.0, "RPBE": 9.0, "spread": 1.0}}, "in_r²SCAN": {"start's_distance_from_the_void_Å": 1.9, "at_the_start": {"neighbours": {"Cu": {"count": 7, "shortest_Å": 2.35, "mean_Å": 2.75}, "Ta": {"count": 7, "shortest_Å": 2.53, "mean_Å": 3.02}}, "charge_e": 0.75, "volume_Å³": 11.7, "moment_μB": 1.4, "cell's_moment_μB": 1.5, "moment's_size_in_each_method_μB": {"r²SCAN": 1.4, "PBEsol": 0.0, "RPBE": 0.8}}, "host_atoms_displaced_over_1_Å_at_the_start": {"Cu": 2, "Ta": 1}, "rise_in_the_cell's_pressure_on_insertion_GPa": 1.78, "estimated_change_at_a_relaxed_volume_eV": {"solution_energy": -0.08, "barrier": 0.01}, "at_the_top": {"neighbours": {"Cu": {"count": 6, "shortest_Å": 2.28, "mean_Å": 2.75}, "Ta": {"count": 7, "shortest_Å": 2.49, "mean_Å": 2.91}}, "charge_e": 0.49, "volume_Å³": 11.6, "moment_μB": 0.6, "cell's_moment_μB": 0.6, "moment's_size_in_each_method_μB": {"r²SCAN": 0.6, "PBEsol": 0.0, "RPBE": 0.0}, "atoms_near": "Cu 1.40 -1.11 1.42; Ta -1.53 0.70 -1.83; Ta 2.03 0.03 -1.49; Cu -1.91 -1.73 -0.09; Ta -1.77 0.34 1.88; Cu -1.29 2.31 0.28; Cu 0.82 -2.55 -0.45; Ta 1.26 2.58 0.05; Cu -0.56 -1.79 -2.31; Ta 0.67 1.01 2.75; Cu 0.55 2.13 -2.42; Ta -0.85 -2.52 2.09; Ta 3.27 0.99 0.91"}, "moving_most_across_the_top": "Ta, 2.5 Å from the guest", "at_the_end": {"neighbours": {"Cu": {"count": 5, "shortest_Å": 2.27, "mean_Å": 2.54}, "Ta": {"count": 6, "shortest_Å": 2.47, "mean_Å": 2.87}}, "charge_e": 0.55, "volume_Å³": 11.7, "moment_μB": 0.8, "cell's_moment_μB": 0.8, "moment's_size_in_each_method_μB": {"r²SCAN": 0.8, "PBEsol": 0.0, "RPBE": 0.0}}, "jump_Å": 1.93, "neighbours_left_behind": 7, "other_atoms_that_moved_over_1_Å": ["Ta 1.7", "Cu 1.6", "Cu 1.4", "Cu 1.2"], "band": [[0.0, 0.0], [0.4, 0.22], [0.8, 0.56], [1.1, 0.67], [1.2, 0.6], [1.3, 0.53], [1.3, 0.52], [1.5, 0.58], [1.8, 0.52], [1.8, 0.52], [1.9, 0.44]], "other_bands'_tops_eV": ["0.67", "0.67", "0.72", "0.76"], "moved_with_spin": true, "rise_in_the_cell's_pressure_from_start_to_top_GPa": -0.07}}, {"cell": 3, "took_the_site_of_a_host_atom": "Cu", "solution_energy_eV": {"PBEsol": 0.64, "RPBE": 0.51}, "barrier_eV": {"PBEsol": 1.85, "RPBE": 1.82}, "top_over_the_element_eV": {"PBEsol": 2.5, "RPBE": 2.33}, "end_over_start_eV": {"PBEsol": 0.05, "RPBE": 0.09}, "log10_of_the_hop's_rate_per_s": {"100 °C": {"r²SCAN": -9.5, "PBEsol": -12.2, "RPBE": -11.7, "spread": 2.7}, "400 °C": {"r²SCAN": 0.7, "PBEsol": -0.7, "RPBE": -0.5, "spread": 1.4}}, "host_settled_by_eV": {"r²SCAN": 0.19}, "in_r²SCAN": {"start's_distance_from_the_void_Å": 1.6, "at_the_start": {"neighbours": {"Cu": {"count": 6, "shortest_Å": 2.66, "mean_Å": 2.89}, "Ta": {"count": 7, "shortest_Å": 2.51, "mean_Å": 2.82}}, "charge_e": 0.45, "volume_Å³": 12.5, "moment_μB": 0.9, "cell's_moment_μB": 0.9, "moment's_size_in_each_method_μB": {"r²SCAN": 0.9, "PBEsol": 0.0, "RPBE": 0.0}, "atoms_near": "Ta 0.76 -0.78 2.26; Ta -1.93 0.20 -1.81; Cu 2.52 -0.74 -0.42; Cu -0.35 -2.05 -1.69; Ta 0.21 2.17 -1.62; Cu 1.12 -0.31 -2.48; Ta 0.12 2.09 1.90; Ta -1.33 -2.35 0.98; Cu 1.18 -2.66 0.18; Ta -2.01 2.14 0.31; Cu 2.24 2.12 -0.06; Ta -2.04 -0.04 2.51; Cu 2.78 0.67 1.56; Cu -3.39 -0.34 0.24"}, "host_atoms_displaced_over_1_Å_at_the_start": {"Cu": 3, "Ta": 1}, "rise_in_the_cell's_pressure_on_insertion_GPa": 1.92, "estimated_change_at_a_relaxed_volume_eV": {"solution_energy": -0.07, "barrier": -0.05}, "at_the_top": {"neighbours": {"Cu": {"count": 6, "shortest_Å": 2.41, "mean_Å": 2.72}, "Ta": {"count": 8, "shortest_Å": 2.59, "mean_Å": 3.14}}, "charge_e": 0.7, "volume_Å³": 12.3, "moment_μB": 1.8, "cell's_moment_μB": 1.9, "moment's_size_in_each_method_μB": {"r²SCAN": 1.8, "PBEsol": 0.5, "RPBE": 1.3}, "atoms_near": "Cu 1.13 -1.62 1.38; Cu -0.50 -1.52 -1.92; Ta -1.21 2.29 -0.08; Cu 0.77 1.97 1.60; Ta 2.32 -0.75 -1.19; Cu -1.75 -2.11 0.05; Cu 0.81 1.55 -2.11; Ta -1.20 -0.80 2.58; Ta -3.18 0.04 -0.11; Ta 2.60 1.92 -0.21; Cu 1.04 0.30 3.11; Ta -1.93 0.78 -2.56; Ta 0.95 -3.26 -0.71"}, "moving_most_across_the_top": "Ta, 3.0 Å from the guest", "at_the_end": {"neighbours": {"Cu": {"count": 5, "shortest_Å": 2.41, "mean_Å": 2.61}, "Ta": {"count": 7, "shortest_Å": 2.62, "mean_Å": 2.85}}, "charge_e": 0.59, "volume_Å³": 11.5, "moment_μB": 1.4, "cell's_moment_μB": 1.8, "moment's_size_in_each_method_μB": {"r²SCAN": 1.4, "PBEsol": 0.0, "RPBE": 0.8}}, "jump_Å": 2.49, "neighbours_left_behind": 7, "other_atoms_that_moved_over_1_Å": ["Cu 2.6", "Ta 2.2", "Cu 2.1", "Cu 2.1", "Ta 1.6", "Cu 1.6", "Cu 1.3"], "band": [[0.0, 0.0], [0.2, 0.24], [0.7, 1.16], [1.4, 1.65], [1.8, 1.65], [2.1, 1.66], [2.3, 1.48], [2.4, 1.17], [2.4, 0.78], [2.5, 0.39], [2.5, 0.13]], "other_bands'_tops_eV": ["1.89", "1.97", "1.67 (to no well)", "2.54 (unfinished)", "2.63 (unfinished)"], "moved_with_spin": true, "rise_in_the_cell's_pressure_from_start_to_top_GPa": 0.52}}], "run_times": ["a search for paths on the learned potential PET-MAD-S 1.6 (101 atoms): 2,726 s on 16 vCPUs (AMD EPYC).", "r²SCAN relaxations and elastic bands in our DFT code, for a guest in a void, 15 runs (101 atoms): 178 to 595 s each on one H100.", "searches for saddles and their ends with a learned potential, and not DFT, 7 runs (101 atoms): 20 to 101 s each on one shared H100.", "searches for lower electronic states, and single points in r²SCAN, PBEsol and RPBE, in our DFT code, 8 runs (100 to 101 atoms): 54 to 183 s each on one H100.", "a search for paths on the learned potential PET-MAD-S 1.6 (101 atoms): 2,540 s on 4 vCPUs (AMD EPYC 9755).", "r²SCAN relaxation of an element's crystal in our DFT code (1 atoms): 10 s on 8 vCPUs (AMD EPYC).", "PBEsol relaxation of an element's crystal in our DFT code (1 atoms): 8 s on 8 vCPUs (AMD EPYC).", "RPBE relaxation of an element's crystal in our DFT code (1 atoms): 8 s on 8 vCPUs (AMD EPYC).", "searches for lower electronic states, and single points in r²SCAN, PBEsol and RPBE, in our DFT code, 2 runs (100 atoms): 49 to 52 s each on one H200."]}